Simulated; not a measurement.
{"film": "amorphous InGaZnO₄ (cooled at 3 K/ps)", "defect": "one F in place of an O", "series": "F atoms in place of O in amorphous InGaZnO₄ (cooled at 3 K/ps), from site to site", "method": "Plane-wave PAW DFT in our DFT code, at the one k-point (¼, ¼, ¼) and at the film's own fixed lattice. r²SCAN found the structures, with the middle of a smooth cutoff at 330 eV in the searches and then at 540 eV. HSE06, DD-PBE0 and HISS are single points at those structures, at 510 eV. DD-PBE0 has 1/ε∞ = 0.275 of exact exchange, by the film's calculated ε∞, and HISS is a double range-separated hybrid. An even number of electrons was relaxed without spin, and then tested for a lower magnetic state in r²SCAN, but not in the hybrids. \"HSE06, relaxed\" is no single point, but has each structure converged again in HSE06. At each charge DFT relaxed starting structures about the site. Where a first round of those gave a form of the wanted sort, with an even number of electrons, a learned potential proposed more. The lowest form of that sort was taken, which needn't be the lowest in the cell. Where hops were searched, it then settled, step by step, into any lower minimum that it reaches with its charge kept, either over less than 0.2 eV or, if that minimum is no hop away, by a way no higher than its lowest hop. The film wasn't annealed about it. At +1 it's the ion F⁻ at the chosen O's site, or within 2.5 Å of it. At −1, r²SCAN searched for a form that traps two further electrons on metals, of which one lies within 4.2 Å of that site or of the ion. Where there is none, or the level (+1/−1) lies over the conduction edge, it's a shallow donor as far as this search shows, and any such trap is at most metastable. Its starts had the ion at or beside its site, so that form and level are for an ion that has had no time to diffuse away. Parting into a neutral vacancy and a distant ion is often lower, and is estimated apart, where both were calculated. That adds the vacancy's formation energy to that of the added ion that is its cell's lowest in r²SCAN, with no interaction or barrier. Charge 0 wasn't searched, since all three traps of one electron that we tested gave it to the band in a larger cell. A formation energy has the Fermi level at the same method's conduction edge, counts F from ½F₂ and O from ½O₂ at rest, and has Kumagai and Oba's correction for a charge's images. A level (q/q′) is the Fermi level at which those charges' lowest forms tie. Unless they say otherwise, levels are counted from the same method's conduction edge in the perfect cell, with its atoms at rest, so a positive one is in the band. The valence edge is that cell's highest filled level, and a level under it means that the holes would rather be in the band. Two charges' forms may lie at different places, and what is calculated from both then includes the energy of that move. The edges are from a 2×2×2 mesh through Γ. Electrons that spread over more than a quarter of the atoms are the band's, and give no value. Atoms' charges and spins, lengths and harmonic wavenumbers are r²SCAN's, the last with all but the defect's own atoms held. A free energy adds the ideal gases, those atoms' modes and an O₂'s spin states, less the chosen O's three modes for each O of the film that those atoms include or replace, and no other change in the film's vibrations or edges. To see whether the glass itself had relaxed, each of r²SCAN's forms was undone and relaxed, which can miss a gain. A form one hop away wasn't, and may include one. It's the end of a hop that was recorded, and others may end lower. In, Ga and Zn count as bonded to O, F or N within 2.65, 2.35 and 2.5 Å, and to Cl within 0.35 more. Two anions are bonded within 2.1 Å, or 2.3 with Cl. A metal's count of O leaves out an added O₂. Its bond to O is broken or made if it passes that length by 0.15 Å on both sides. Coordinates are in Å from the middle of the defect's anions, or from the O that has most of a lone hole, as are a form's distances to the chosen site and to other forms. The film's change leaves out any atom that is added or taken out, with its bonds.", "film's_making": "The film is modelled by 8 cubic, periodic and stoichiometric cells of 168 atoms, with no surface and no hydrogen of their own. A learned potential cooled each from a melt, at 3 K/ps from 1,900 to 700 K, at no pressure. r²SCAN relaxed the cells to zero pressure, though a cube keeps a shear stress of about 1 GPa, and aged them: it put a vacancy (neutral, and +2) or a proton at each O, or a hydride beside each metal atom, relaxed, undid that and relaxed again, and kept any form that was over 0.04 eV lower with no O–O or metal–metal bond. A wider search can still find lower ones. A sputtered or ALD film isn't made so, and its structure may differ.", "known_errors": "At 30 sites of ten such defects in three compositions, r²SCAN's search was repeated with up to twice the starts and other random shakes. Of their 55 forms, 51 kept their energy within 0.05 eV. The other four differed by 0.3 to 0.5 eV (20 to 35% of r²SCAN's mean gap), two each way, so a search can miss a lower form. The two that fell were among the five traps beside F or Cl, so the level (+1/−1) may well be too high, there by 0.15 eV. In cells four times as large, relaxed again in r²SCAN at the lower cutoff and with no new search, 55 formation energies moved by 0.13 eV, and 39 levels by 0.12 (root mean squares; both about 9% of that gap). Those of charged added O, of two holes and of two trapped electrons moved by up to 0.5. At the same structures, 16 r²SCAN levels differed in VASP by 0.04 eV, and 47 formation energies by 0.08 (root mean squares; 3 and 6% of that gap). From each method's conduction edge, 27 two-electron levels of added O, and of N, F or Cl in an O's place, lay on average 0.60 eV higher in r²SCAN than in the RPA with G₀W₀'s edge, and 0.42 higher in HSE06 (20 and 14% of G₀W₀'s gap). DD-PBE0's and HISS's differed from the RPA's by 2 and 4% of it (root mean squares).", "lab_check": "No energy or level of this defect in an amorphous film was compared with a measurement, so those and their trends with composition are unchecked. In crystals, the enthalpies of making ZnF₂ and GaF₃ from their metals' oxides and F₂, with O₂ given off, were compared with measured ones, at 298 K and with r²SCAN's harmonic modes. HSE06's were 2.5% off (0.05 eV for each F; a root mean square), within our bar of 0.2 eV, r²SCAN's and DD-PBE0's 3%, and HISS's 6%. In crystalline In₂O₃ and ZnO, r²SCAN's search found no form that traps further electrons. That agrees with measured films of In₂O₃ and (Mg,Zn)O, in which F is a shallow donor, though most of their F gives no carrier. HSE06's gap of amorphous InGaZnO₄ is 21% under measured ones, and DD-PBE0's and HISS's are 8 to 9% over.", "cell": {"atoms": "In24 Ga24 Zn24 O96", "side_Å": 12.95, "film's_density_g/cm³": 5.88}, "site": "cell 2, site 154 (InGa2), an O that was chosen at random, apart from its cell's others", "that_O_in_the_perfect_film": {"its_metals_(and_how_many_O_each_has)": "Ga at 1.84 Å (4 O), Ga at 1.86 Å (4 O), In at 2.20 Å (6 O)", "Bader_charge_e": -1.32, "electron's_potential_energy_over_the_mean_at_O_eV": -0.48, "atoms_within_3.5_Å_of_it_xyz": "O 0.00 0.00 0.00; Ga -0.69 1.07 -1.33; Ga -0.27 -1.81 -0.34; In 1.49 0.55 1.53; O -2.52 0.90 -1.11; O 1.37 -1.53 2.08; O -1.58 -1.96 -1.60; O -0.06 0.47 -2.96; O 1.36 -2.62 -0.73; In -2.92 0.51 0.95; O 1.48 2.62 0.90; O 3.18 0.15 0.42; O -0.55 2.93 -1.24; O -0.90 -2.96 1.01; O -2.03 -0.45 2.53; O 0.29 1.05 3.21"}, "cell's_gap_eV": {"r²SCAN": 1.56, "HSE06": 2.73, "DD-PBE0": 3.67, "HISS": 3.66, "HSE06, relaxed": 2.78}, "calculated_static_permittivity_in_the_correction": 12.8, "charges": [{"charge": "+1", "starting_structures": "26", "it_is": "a fluoride ion", "its_anions": [{"atom": "F", "its_metals_(and_how_many_O_each_has)": "Ga at 1.97 Å (3 O), Ga at 1.98 Å (3 O), In at 2.52 Å (5 O)", "Bader_charge_e": -0.8}], "from_the_chosen_site_Å": 0.17, "film's_change": {"furthest_move": "Zn by 0.29 Å", "bonds_broken": "1 Zn–O"}, "atoms_within_3.5_Å_xyz": "F 0.00 0.00 0.00; Ga -0.81 1.21 -1.33; Ga -0.33 -1.93 -0.28; In 1.63 0.62 1.82; O -2.52 0.84 -0.96; O -0.08 0.48 -2.83; O 1.32 -1.45 2.21; O 1.34 -2.57 -0.61; O -1.63 -2.00 -1.51; O 3.14 0.22 0.52; O 1.46 2.64 1.07; O -0.59 3.00 -1.08; O -0.92 -2.93 1.15; O -2.00 -0.39 2.58; In -3.05 0.57 1.08", "its_own_atoms'_wavenumbers_cm⁻¹": [368, 311, 183], "formation_energy_eV": {"r²SCAN": -0.11, "HSE06": 0.12, "DD-PBE0": 0.51, "HISS": 0.49, "HSE06, relaxed": 0.15}, "of_which_the_images'_correction_in_r²SCAN_eV": 0.12, "to_add_for_a_free_energy_eV": {"against": "1 bar of F₂ and 0.2 bar of O₂", "100 °C": -0.07, "250 °C": -0.09, "400 °C": -0.12}}, {"charge": "−1", "starting_structures": "41, of which 25 shared their charge with a band, or had no bond to hold it", "it_is": "a fluoride ion, with two electrons trapped near it", "its_anions": [{"atom": "F", "its_metals_(and_how_many_O_each_has)": "Ga at 2.15 Å (3 O), In at 2.34 Å (4 O), In at 2.35 Å (5 O)", "Bader_charge_e": -0.82}], "trapped_electrons": {"of_the_highest_filled_level": "Ga with 3 O has 21% (and gains 0.63 e), Ga with 3 O has 18% (and gains 0.53 e)", "closest_of_those_metals": "Ga–Ga at 2.57 Å, against 3.08 in the perfect film"}, "from_the_chosen_site_Å": 1.72, "film's_change": {"furthest_move": "O by 0.74 Å", "move_over_0.5_Å": "1 O", "bonds_broken": "1 In–O", "bonds_made": "1 In–O and 1 Ga–O"}, "atoms_within_3.5_Å_xyz": "F 0.00 0.00 0.00; Ga 0.13 -0.33 -2.12; In -2.16 -0.90 -0.07; In 2.24 -0.51 0.52; O 1.16 -0.49 2.39; O -1.76 -0.29 -2.04; O 2.30 1.49 -0.17; O 0.22 1.63 -2.22; O -1.43 -1.71 1.65; O -1.63 2.35 0.14; Ga -0.64 -0.53 2.83; Ga 1.17 2.68 -0.97; Ga 0.49 -2.81 -1.53; Zn -1.76 2.10 -1.81; In -0.22 2.79 1.81; O 2.06 -2.59 0.97; O -0.95 1.33 3.06", "its_own_atoms'_wavenumbers_cm⁻¹": [287, 238, 197], "trapped_electrons'_Kohn–Sham_level_from_the_conduction_edge_eV": {"r²SCAN": -0.75, "HSE06": -1.42, "DD-PBE0": -2.29, "HISS": -2.04, "HSE06, relaxed": -1.46}, "formation_energy_eV": {"r²SCAN": 1.46, "HSE06": 1.31, "DD-PBE0": 0.94, "HISS": 1.16, "HSE06, relaxed": 1.29}, "of_which_the_images'_correction_in_r²SCAN_eV": 0.1, "to_add_for_a_free_energy_eV": {"against": "1 bar of F₂ and 0.2 bar of O₂", "100 °C": -0.08}}], "between_the_charges'_forms_in_r²SCAN_Å": {"+1 and −1": 1.9}, "levels_from_the_conduction_edge_eV": {"(+1/−1)": {"r²SCAN": 0.79, "HSE06": 0.6, "DD-PBE0": 0.21, "HISS": 0.33, "HSE06, relaxed": 0.57}}, "stablest_of_these_charges_at_the_conduction_edge,_before_any_hop": {"r²SCAN": "+1", "HSE06": "+1", "DD-PBE0": "+1", "HISS": "+1", "HSE06, relaxed": "+1"}, "those_methods_agree_on_it": true, "formation_energy_of_this_site's_bare_vacancy,_before_any_settling_elsewhere,_by_charge_eV": {"+2": {"r²SCAN": 5.63, "HSE06": 6.05, "DD-PBE0": 6.94, "HISS": 7.39, "HSE06, relaxed": 6.1}, "0": {"r²SCAN": 4.4, "HSE06": 4.22, "DD-PBE0": 4.27, "HISS": 4.63, "HSE06, relaxed": 4.22}}, "energy_of_filling_it_from_½F₂,_with_electrons_at_the_conduction_edge_eV": {"from charge 0 to +1": {"r²SCAN": -4.52, "HSE06": -4.1, "DD-PBE0": -3.76, "HISS": -4.15, "HSE06, relaxed": -4.07}, "from charge +2 to +1": {"r²SCAN": -5.74, "HSE06": -5.94, "DD-PBE0": -6.43, "HISS": -6.9, "HSE06, relaxed": -5.95}}, "if_it_parts_into_that_vacancy_and_a_distant_ion": {"added_ions_compared_in_this_cell": 2, "formation_energy_of_the_lowest_at_−1_eV": {"r²SCAN": -3.23, "HSE06": -3.17, "DD-PBE0": -3.61, "HISS": -3.73, "HSE06, relaxed": -3.2}, "its_sum_with_the_neutral_vacancy's_eV": {"r²SCAN": 1.17, "HSE06": 1.04, "DD-PBE0": 0.66, "HISS": 0.91, "HSE06, relaxed": 1.02}, "that_sum_over_the_searched_form_at_−1_eV": {"r²SCAN": -0.29, "HSE06": -0.27, "DD-PBE0": -0.28, "HISS": -0.25, "HSE06, relaxed": -0.27}, "level_(+1/−1)_with_that_sum,_from_the_conduction_edge_eV": {"r²SCAN": 0.64, "HSE06": 0.46, "DD-PBE0": 0.07, "HISS": 0.21, "HSE06, relaxed": 0.44}}, "notes": ["In r²SCAN, HSE06, DD-PBE0, HISS and relaxed HSE06 it's a shallow donor here, unless the ion can leave its site behind, and this form at −1 is at most metastable."], "note_on_the_runs": "A run of rough relaxations has up to four, with the time of all and the steps of the longest.", "run_times": ["rough r²SCAN relaxations of a search, in our DFT code, 23 runs (168 atoms): 101 to 1,303 s each on 4 vCPUs (AMD EPYC, Intel Xeon).", "relaxations with a learned potential, and not DFT (168 atoms): 10 s on one shared H100.", "r²SCAN relaxation and single point, in our DFT code, 3 runs (168 atoms): 199 to 462 s each on 8 vCPUs (AMD EPYC, Intel Xeon).", "single points in HSE06, DD-PBE0, HISS, with the search for lower states, in our DFT code, 2 runs (168 atoms): 44 to 69 s each on one H100.", "HSE06 relaxation and single point, in our DFT code, 2 runs (168 atoms): 25 to 33 s each on one H100.", "r²SCAN force constants by finite differences, in our DFT code, 3 runs (168 atoms): 281 to 297 s each on 8 vCPUs (AMD EPYC, Intel Xeon).", "the molecule F₂ in each method, with its modes, in our DFT code (2 atoms): 213 s on 8 vCPUs (Intel Xeon).", "the molecule O₂ in each method, in our DFT code (2 atoms): 256 s on 8 vCPUs (AMD EPYC).", "rough r²SCAN relaxations of a search, in our DFT code (168 atoms): 53 s on 8 vCPUs (AMD EPYC).", "single points in HSE06, DD-PBE0, HISS, with the search for lower states, in our DFT code (168 atoms): 37 s on one H200.", "HSE06 relaxation and single point, in our DFT code (168 atoms): 25 s on one H200.", "single points in r²SCAN, HSE06, DD-PBE0, HISS, with the search for lower states, in our DFT code (168 atoms): 119 s on one H200.", "single points in HSE06, with the search for lower states, in our DFT code (168 atoms): 41 s on one H200."]}